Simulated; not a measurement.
{"formula": "Y2NiGeO6", "space_group": "P2_1/c", "property": "orbital make-up of the electronic states", "method": {"name": "r²SCAN+U (U = 2.4 eV on Ni), with Löwdin's projections of the states", "program": "our DFT code", "known_error": "In our tests on eleven compounds of Cr to Ni, VASP's U, which acts on other orbitals than our DFT code's, gave the d states 1 to 9 points more of the valence edge, in one made the lowest empty state another band's, and moved the d states' centre up by up to 0.4 eV and the anion's p down by up to 0.6 in the five where those were compared, while another choice of orbitals often changes a share by 10 to 60% of itself."}, "notes": ["Our DFT code projects the states on free atoms' orbitals, made orthogonal by Löwdin's method, and our own script averages over energy, so counts and shares are approximate.", "A shell's centre is the mean energy of the middle 80% of its filled states, over all its element's atoms, and its marks are the means around their 10% and 90% points. Its count includes its share of the bonds, so a formally empty shell has one too.", "What a shell has below the lowest energy that is counted, as in the 2s bands of N, O and F, is left out, so its count can be short.", "Energies are from the valence-band top, and states are counted down to −12 eV, or −17 for Ge 4s. A shell may have gaps between its marks, so its centre is a mean and needn't be a level. Weight in a distant band can pull a mark far out, and the centre too.", "The U lowers the filled states of the shell that it acts on and raises the empty ones, so these figures depend on its size.", "The shares of the highest filled and the lowest empty state are means over any states that are degenerate with them. Those within 0.3 eV can differ, since a flatter band nearby can outweigh that state.", "The rest of the states lies in shells that aren't named, such as most elements' outer s, or in no orbital, as between the atoms. Most metals' empty p shells aren't projected on, so their neighbours' counts and shares take in part of that weight.", "The d shell of Y is wide enough to take in part of the neighbours' states, so its weight in the filled states can be too high.", "The remaining notes are on the crystal's structure and ground state.", "In our tests on oxides of divalent Mn or Ni, the gap in r²SCAN with a U was mostly too narrow, by up to 1.8 eV.", "r²SCAN+U can choose the wrong magnetic order, or give one to a crystal that really has none."], "structure": {"cell": {"a": 5.244, "b": 5.552, "c": 9.119, "beta": 124.53}, "sites": [["Y", "4e", 0.2302, 0.0696, 0.7492], ["Ni", "2a", 0, 0, 0], ["Ge", "2d", 0.5, 0, 0.5], ["O", "4e", 0.1539, 0.1842, 0.4486], ["O", "4e", 0.262, 0.7097, 0.4423], ["O", "4e", 0.3683, 0.0366, 0.2607]], "relaxed_in": "r²SCAN+U (U = 2.4 eV on Ni)", "starting_structure": "a calculated one from the Open Quantum Materials Database"}, "values": {"filled_shells": {"Y 4d": {"electrons_per_atom": 1.2, "centre_eV": -3.04, "lower_mark_eV": -5.4, "upper_mark_eV": -1.2}, "Ni 3d": {"electrons_per_atom": 8.2, "centre_eV": -2.61, "lower_mark_eV": -5.0, "upper_mark_eV": -0.7}, "Ge 4s": {"electrons_per_atom": 0.6, "centre_eV": -7.64, "lower_mark_eV": -8.0, "upper_mark_eV": -4.9}, "Ge 4p": {"electrons_per_atom": 0.9, "centre_eV": -4.75, "lower_mark_eV": -5.7, "upper_mark_eV": -2.5}, "O 2p": {"electrons_per_atom": 5.0, "centre_eV": -2.51, "lower_mark_eV": -5.3, "upper_mark_eV": -0.7}}, "shares_within_0.3_eV_of_the_valence_band_top_percent": {"O 2p": 73, "Ni 3d": 22, "Y 4d": 2, "the rest": 3}, "shares_within_0.3_eV_of_the_conduction_band_bottom_percent": {"Ni 3d": 78, "O 2p": 10, "Ge 4s": 4, "Y 4d": 2, "Ge 4p": 1, "the rest": 4}, "shares_of_the_highest_filled_state_percent": {"O 2p": 73, "Ni 3d": 23, "Y 4d": 1, "the rest": 2}, "shares_of_the_lowest_empty_state_percent": {"Ni 3d": 74, "Ge 4s": 9, "O 2p": 8, "Y 4d": 4, "the rest": 5}}, "ground_state": {"method": "r²SCAN+U", "program": "our DFT code", "energy_above_hull_meV_per_atom": 0, "magnetic_order": "antiferromagnetic"}, "run_times": {"this_property": ["Our DFT code, r²SCAN+U single point with density of states (40 atoms, 4×4×4 k-mesh, 8×8×8 k-mesh for the density of states, spin-polarised): 7.2 min on 16 vCPUs (AMD EPYC)."]}}